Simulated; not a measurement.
{"formula": "Sr6As2N", "space_group": "P2_1/c", "property": "Bader charges", "method": {"name": "r²SCAN+rVV10, with Bader's analysis of the density", "program": "our DFT code", "known_error": "In our tests on over 100 crystals, our DFT code's and VASP's mean charges of an element differed by 0.01 e in the median, and by about 0.3 e at most, in perchlorates, where our DFT code's match a calculation with all the electrons."}, "notes": ["Sites are numbered by element in the order of the structure's list, and are given only where an element's atoms differ by 0.05 e or more.", "A Bader charge is not an oxidation state: in a salt it's usually smaller, and in an alloy it also counts how the atoms share the space.", "Our own script averages the atoms' charges, and gives any maximum of the density on a bond between two like atoms of a non-metal or metalloid to those atoms.", "The remaining notes are on the crystal's structure and ground state.", "r²SCAN+rVV10 can give a metal moments that are too large, or that the real one lacks, and can choose the wrong order."], "caution": "Some of these results are doubtful; see the notes after them.", "structure": {"cell": {"a": 7.013, "b": 8.297, "c": 11.896, "beta": 124.31}, "sites": [["Sr", "4e", 0.1266, 0.034, 0.245], ["Sr", "4e", 0.201, 0.7103, 0.0557], ["Sr", "4e", 0.3659, 0.1533, 0.0578], ["As", "4e", 0.301, 0.1131, 0.7458], ["N", "2a", 0, 0, 0]], "relaxed_in": "r²SCAN+rVV10", "starting_structure": "a calculated one from the Alexandria database"}, "values": {"mean_charges_e": null}, "ground_state": {"method": "r²SCAN+rVV10", "program": "our DFT code", "energy_above_hull_meV_per_atom": 58, "magnetic_order": "ferromagnetic", "kind_of_order_is_decided_in_this_method": false}, "notes_on_the_results": {"notes": ["A run for this analysis departs from the ground state's: a moment differs by 1.58 μB. So one of the two isn't converged, or they are in different states. For that reason its figures, which follow, don't count as the crystal's values.", "Bader charges, in e, as each element's mean: Sr +1.14, As −2.18 and N −2.02.", "The density has maxima away from the nuclei, whose 0.45 electrons per formula unit belong to no atom.", "Where an element's atoms differ, their charges by site are: Sr1 +0.97, Sr2 +1.19 and Sr3 +1.25.", "The atoms' regions have mean volumes, in Å³, of: Sr 26.4, As 48.4 and N 21.5. They leave out 3% of the cell, where the density is under 0.001 electrons per bohr³ or belongs to no atom.", "The remaining notes are on the crystal's structure and ground state.", "The magnetic order is undecided, since the states that were compared may fill their orbitals differently.", "An earlier run with moments ended about 16 meV per atom below the ground state that is given, in a state of the electrons that the final runs didn't find again. So the crystal's energy is probably too high by about that, and the differences between its magnetic orders are in doubt."]}, "run_times": {"this_property": ["Our DFT code, r²SCAN+rVV10 single point with Bader charges, 2 runs (18 atoms, 144 k-points, spin-polarised): 2.4 to 2.6 min each on 16 vCPUs."]}}